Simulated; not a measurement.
{"series": "Lu on Zn in ZnO", "what_changes": "the dopant's concentration, and with it the shape of its ordered array", "about": "These values are gathered from the members' own records, and the series may have further members that aren't given here. A pair of members is compared in the methods that have both. The methods disagree on it if two put it in opposite orders, each by more than any stated margin, and it's otherwise too close to tell if one is within that margin. Signs are counted likewise. A percentage is null where the mean size is within the margin. Agreement between methods doesn't show that they're right.", "quantities": [{"quantity": "free electrons for each dopant, with holes negative", "methods_and_checks": ["Plane-wave PAW calculations in VASP 6.6.1 (our patched build) of ordered supercells with the undoped lattice, on r²SCAN's structures (with rVV10 in a layered host), with no spin–orbit coupling. Our own script unfolds their bands onto the host's."], "members": [{"member": "1.39% of the Zn sites (5.9×10²⁰ cm⁻³)", "r²SCAN": 1.0, "TASK": 1.0, "LAK": 1.0}, {"member": "2.78% of the Zn sites (1.2×10²¹ cm⁻³)", "HSE06": 1.0, "r²SCAN": 1.0, "TASK": 1.0, "LAK": 1.0}, {"member": "6.25% of the Zn sites (2.6×10²¹ cm⁻³)", "HSE06": 1.0, "r²SCAN": 1.0, "TASK": 1.0, "LAK": 1.0}], "agreement": {"margin": 0.15, "all methods": {"on_each_member's_sign": {"agree": 3, "disagree": 0}, "on_each_pair's_order": {"agree": 0, "disagree": 0, "too_close_to_tell": 3}}, "TASK against r²SCAN": {"on_each_member's_sign": {"agree": 3, "disagree": 0}, "on_each_pair's_order": {"agree": 0, "disagree": 0, "too_close_to_tell": 3}, "mean_difference": 0.0, "mean_absolute_difference_as_percent_of_the_mean_size": 0.0, "mean_absolute_difference_in_changes_between_members_as_percent_of_their_mean_size": null}, "LAK against r²SCAN": {"on_each_member's_sign": {"agree": 3, "disagree": 0}, "on_each_pair's_order": {"agree": 0, "disagree": 0, "too_close_to_tell": 3}, "mean_difference": 0.0, "mean_absolute_difference_as_percent_of_the_mean_size": 0.0, "mean_absolute_difference_in_changes_between_members_as_percent_of_their_mean_size": null}, "HSE06 against r²SCAN": {"on_each_member's_sign": {"agree": 2, "disagree": 0}, "on_each_pair's_order": {"agree": 0, "disagree": 0, "too_close_to_tell": 1}, "mean_difference": 0.0, "mean_absolute_difference_as_percent_of_the_mean_size": 0.0, "mean_absolute_difference_in_changes_between_members_as_percent_of_their_mean_size": null}}}, {"quantity": "the change in the gap between the host's band edges, at the undoped lattice, in eV", "methods_and_checks": ["Plane-wave PAW calculations in VASP 6.6.1 (our patched build) of ordered supercells with the undoped lattice, on r²SCAN's structures (with rVV10 in a layered host), with no spin–orbit coupling. Our own script unfolds their bands onto the host's. None of these functionals has the carriers' dynamical screening, which narrows a real doped crystal's gap, and only the hybrid has part of their exchange. The gap's narrowing by carriers missed our check: for Si in β-Ga₂O₃ and Zn in GaAs, HSE06 gave only about 12% of that inferred from measurements, and the meta-GGAs about 5%. For 11 isovalent dopants in tetrahedral hosts and In₂O₃, HSE06's change of gap, with the lattice free, always had the measured sign, and a median error of 0.02 eV, or 18% (15 to 34% in the meta-GGAs). It missed our check on the differences between one host's dopants. The array's shape matters. For 147 dopants in two shapes of cell, scaled to one concentration, r²SCAN's change of gap differed by a median of 0.012 eV (28% of it), and for one in ten by over 0.04 eV, or more than its own size. The edges are the host's own, at Γ and at Γ, and each is the mean of any states that the dopant splits, at one k-point of the cell. Its own states, a split-off one or another valley may lie further into the gap."], "members": [{"member": "1.39% of the Zn sites (5.9×10²⁰ cm⁻³)", "r²SCAN": 0.016, "TASK": -0.003, "LAK": 0.022}, {"member": "2.78% of the Zn sites (1.2×10²¹ cm⁻³)", "HSE06": -0.092, "r²SCAN": 0.021, "TASK": -0.017, "LAK": 0.031}, {"member": "6.25% of the Zn sites (2.6×10²¹ cm⁻³)", "HSE06": -0.236, "r²SCAN": -0.015, "TASK": -0.103, "LAK": 0.002}], "agreement": {"margin": 0.01, "all methods": {"on_each_member's_sign": {"agree": 0, "disagree": 1, "too_close_to_tell": 2}, "on_each_pair's_order": {"agree": 2, "disagree": 0, "too_close_to_tell": 1}}, "TASK against r²SCAN": {"on_each_member's_sign": {"agree": 1, "disagree": 1, "too_close_to_tell": 1}, "on_each_pair's_order": {"agree": 2, "disagree": 0, "too_close_to_tell": 1}, "mean_difference": -0.0483, "mean_absolute_difference_as_percent_of_the_mean_size": 278.8, "mean_absolute_difference_in_changes_between_members_as_percent_of_their_mean_size": 191.7}, "LAK against r²SCAN": {"on_each_member's_sign": {"agree": 2, "disagree": 0, "too_close_to_tell": 1}, "on_each_pair's_order": {"agree": 2, "disagree": 0, "too_close_to_tell": 1}, "mean_difference": 0.011, "mean_absolute_difference_as_percent_of_the_mean_size": 63.5, "mean_absolute_difference_in_changes_between_members_as_percent_of_their_mean_size": 30.6}, "HSE06 against r²SCAN": {"on_each_member's_sign": {"agree": 1, "disagree": 1}, "on_each_pair's_order": {"agree": 1, "disagree": 0}, "mean_difference": -0.167, "mean_absolute_difference_as_percent_of_the_mean_size": 927.8, "mean_absolute_difference_in_changes_between_members_as_percent_of_their_mean_size": 300.0}}}, {"quantity": "the change in the gap once the lattice is free, in eV", "methods_and_checks": ["Plane-wave PAW calculations in VASP 6.6.1 (our patched build) of ordered supercells with the undoped lattice, on r²SCAN's structures (with rVV10 in a layered host), with no spin–orbit coupling. Our own script unfolds their bands onto the host's. None of these functionals has the carriers' dynamical screening, which narrows a real doped crystal's gap, and only the hybrid has part of their exchange. The gap's narrowing by carriers missed our check: for Si in β-Ga₂O₃ and Zn in GaAs, HSE06 gave only about 12% of that inferred from measurements, and the meta-GGAs about 5%. For 11 isovalent dopants in tetrahedral hosts and In₂O₃, HSE06's change of gap, with the lattice free, always had the measured sign, and a median error of 0.02 eV, or 18% (15 to 34% in the meta-GGAs). It missed our check on the differences between one host's dopants. The array's shape matters. For 147 dopants in two shapes of cell, scaled to one concentration, r²SCAN's change of gap differed by a median of 0.012 eV (28% of it), and for one in ten by over 0.04 eV, or more than its own size. The edges are the host's own, at Γ and at Γ, and each is the mean of any states that the dopant splits, at one k-point of the cell. Its own states, a split-off one or another valley may lie further into the gap. To that is added the undoped host's change of gap, in r²SCAN, under the strain that would free the doped cell."], "members": [{"member": "1.39% of the Zn sites (5.9×10²⁰ cm⁻³)", "r²SCAN": 0.009, "TASK": -0.01, "LAK": 0.015}, {"member": "2.78% of the Zn sites (1.2×10²¹ cm⁻³)", "HSE06": -0.107, "r²SCAN": 0.006, "TASK": -0.031, "LAK": 0.016}, {"member": "6.25% of the Zn sites (2.6×10²¹ cm⁻³)", "HSE06": -0.271, "r²SCAN": -0.05, "TASK": -0.138, "LAK": -0.033}], "agreement": {"margin": 0.01, "all methods": {"on_each_member's_sign": {"agree": 1, "disagree": 1, "too_close_to_tell": 1}, "on_each_pair's_order": {"agree": 2, "disagree": 0, "too_close_to_tell": 1}}, "TASK against r²SCAN": {"on_each_member's_sign": {"agree": 1, "disagree": 0, "too_close_to_tell": 2}, "on_each_pair's_order": {"agree": 2, "disagree": 0, "too_close_to_tell": 1}, "mean_difference": -0.048, "mean_absolute_difference_as_percent_of_the_mean_size": 221.5, "mean_absolute_difference_in_changes_between_members_as_percent_of_their_mean_size": 116.9}, "LAK against r²SCAN": {"on_each_member's_sign": {"agree": 1, "disagree": 0, "too_close_to_tell": 2}, "on_each_pair's_order": {"agree": 2, "disagree": 0, "too_close_to_tell": 1}, "mean_difference": 0.011, "mean_absolute_difference_as_percent_of_the_mean_size": 50.8, "mean_absolute_difference_in_changes_between_members_as_percent_of_their_mean_size": 18.6}, "HSE06 against r²SCAN": {"on_each_member's_sign": {"agree": 1, "disagree": 0, "too_close_to_tell": 1}, "on_each_pair's_order": {"agree": 1, "disagree": 0}, "mean_difference": -0.167, "mean_absolute_difference_as_percent_of_the_mean_size": 596.4, "mean_absolute_difference_in_changes_between_members_as_percent_of_their_mean_size": 192.9}}}, {"quantity": "the Fermi level's depth into the conduction band, in eV", "methods_and_checks": ["Plane-wave PAW calculations in VASP 6.6.1 (our patched build) of ordered supercells with the undoped lattice, on r²SCAN's structures (with rVV10 in a layered host), with no spin–orbit coupling. Our own script unfolds their bands onto the host's. The rise of the absorption edge, or of the Fermi level over the valence edge, missed our check: for 10 donors in oxides and GaN, HSE06's was always above the measured one, by a median of 0.24 eV, or 82%, and the meta-GGAs' by 0.23 to 0.29 eV. It had the right order in 39 of the 41 pairs of one lab's samples that differ by over 0.05 eV. Between two shapes of cell, for 120 donors and acceptors in r²SCAN, the dopant's effect on the Fermi level differed by a median of 0.006 eV (2% of its depth), and for one in ten by over 0.04 eV (9%). Its effect on the mass differed by under 4% of the mass for nine in ten."], "members": [{"member": "1.39% of the Zn sites (5.9×10²⁰ cm⁻³)", "r²SCAN": 0.86, "TASK": 0.783, "LAK": 0.825}, {"member": "2.78% of the Zn sites (1.2×10²¹ cm⁻³)", "HSE06": 1.197, "r²SCAN": 1.2, "TASK": 1.129, "LAK": 1.165}, {"member": "6.25% of the Zn sites (2.6×10²¹ cm⁻³)", "HSE06": 1.815, "r²SCAN": 1.74, "TASK": 1.697, "LAK": 1.705}], "agreement": {"margin": 0.03, "all methods": {"on_each_member's_sign": {"agree": 3, "disagree": 0}, "on_each_pair's_order": {"agree": 3, "disagree": 0}}, "TASK against r²SCAN": {"on_each_member's_sign": {"agree": 3, "disagree": 0}, "on_each_pair's_order": {"agree": 3, "disagree": 0}, "mean_difference": -0.0637, "mean_absolute_difference_as_percent_of_the_mean_size": 5.0, "mean_absolute_difference_in_changes_between_members_as_percent_of_their_mean_size": 3.9}, "LAK against r²SCAN": {"on_each_member's_sign": {"agree": 3, "disagree": 0}, "on_each_pair's_order": {"agree": 3, "disagree": 0}, "mean_difference": -0.035, "mean_absolute_difference_as_percent_of_the_mean_size": 2.8, "mean_absolute_difference_in_changes_between_members_as_percent_of_their_mean_size": 0.0}, "HSE06 against r²SCAN": {"on_each_member's_sign": {"agree": 2, "disagree": 0}, "on_each_pair's_order": {"agree": 1, "disagree": 0}, "mean_difference": 0.036, "mean_absolute_difference_as_percent_of_the_mean_size": 2.7, "mean_absolute_difference_in_changes_between_members_as_percent_of_their_mean_size": 14.4}}}, {"quantity": "the electrons' optical mass, in free electron masses", "methods_and_checks": ["Plane-wave PAW calculations in VASP 6.6.1 (our patched build) of ordered supercells with the undoped lattice, on r²SCAN's structures (with rVV10 in a layered host), with no spin–orbit coupling. Our own script unfolds their bands onto the host's. The masses missed our check against measured plasma energies: for 10 pairs of host and dopant, HSE06's median error was 32%, and the meta-GGAs' 19 to 34%. In HSE06, Mo in In₂O₃ got no mass, and counts as a miss. P in Ge was within 1%, Sn in In₂O₃ about 10% too light, C in GaAs 45% too heavy, and Nb in SrTiO₃ 65% too light. Two labs' masses for Al in ZnO themselves differ by a factor of 1.8. Between two shapes of cell, for 120 donors and acceptors in r²SCAN, the dopant's effect on the Fermi level differed by a median of 0.006 eV (2% of its depth), and for one in ten by over 0.04 eV (9%). Its effect on the mass differed by under 4% of the mass for nine in ten."], "members": [{"member": "1.39% of the Zn sites (5.9×10²⁰ cm⁻³)", "r²SCAN": 0.397, "TASK": 0.399, "LAK": 0.4}, {"member": "2.78% of the Zn sites (1.2×10²¹ cm⁻³)", "HSE06": 0.438, "r²SCAN": 0.47, "TASK": 0.46, "LAK": 0.47}, {"member": "6.25% of the Zn sites (2.6×10²¹ cm⁻³)", "HSE06": 0.532, "r²SCAN": 0.583, "TASK": 0.558, "LAK": 0.579}], "agreement": {"margin": 0.04, "all methods": {"on_each_member's_sign": {"agree": 3, "disagree": 0}, "on_each_pair's_order": {"agree": 3, "disagree": 0}}, "TASK against r²SCAN": {"on_each_member's_sign": {"agree": 3, "disagree": 0}, "on_each_pair's_order": {"agree": 3, "disagree": 0}, "mean_difference": -0.011, "mean_absolute_difference_as_percent_of_the_mean_size": 2.6, "mean_absolute_difference_in_changes_between_members_as_percent_of_their_mean_size": 14.5}, "LAK against r²SCAN": {"on_each_member's_sign": {"agree": 3, "disagree": 0}, "on_each_pair's_order": {"agree": 3, "disagree": 0}, "mean_difference": -0.000333, "mean_absolute_difference_as_percent_of_the_mean_size": 0.5, "mean_absolute_difference_in_changes_between_members_as_percent_of_their_mean_size": 3.8}, "HSE06 against r²SCAN": {"on_each_member's_sign": {"agree": 2, "disagree": 0}, "on_each_pair's_order": {"agree": 1, "disagree": 0}, "mean_difference": -0.0415, "mean_absolute_difference_as_percent_of_the_mean_size": 7.9, "mean_absolute_difference_in_changes_between_members_as_percent_of_their_mean_size": 16.8}}}, {"quantity": "the electrons' optical mass over that of the undoped host's rigid bands with as many, less one, in %", "methods_and_checks": ["Plane-wave PAW calculations in VASP 6.6.1 (our patched build) of ordered supercells with the undoped lattice, on r²SCAN's structures (with rVV10 in a layered host), with no spin–orbit coupling. Our own script unfolds their bands onto the host's. Between two shapes of cell, for 120 donors and acceptors in r²SCAN, the dopant's effect on the Fermi level differed by a median of 0.006 eV (2% of its depth), and for one in ten by over 0.04 eV (9%). Its effect on the mass differed by under 4% of the mass for nine in ten."], "members": [{"member": "1.39% of the Zn sites (5.9×10²⁰ cm⁻³)", "r²SCAN": 0.0, "TASK": 0.0, "LAK": 0.0}, {"member": "2.78% of the Zn sites (1.2×10²¹ cm⁻³)", "HSE06": -2.0, "r²SCAN": 0.0, "TASK": 0.0, "LAK": 0.0}, {"member": "6.25% of the Zn sites (2.6×10²¹ cm⁻³)", "HSE06": -3.0, "r²SCAN": 0.0, "TASK": 0.0, "LAK": 0.0}], "agreement": {"margin": 8.0, "all methods": {"on_each_member's_sign": {"agree": 0, "disagree": 0, "too_close_to_tell": 3}, "on_each_pair's_order": {"agree": 0, "disagree": 0, "too_close_to_tell": 3}}, "TASK against r²SCAN": {"on_each_member's_sign": {"agree": 0, "disagree": 0, "too_close_to_tell": 3}, "on_each_pair's_order": {"agree": 0, "disagree": 0, "too_close_to_tell": 3}, "mean_difference": 0.0, "mean_absolute_difference_as_percent_of_the_mean_size": null, "mean_absolute_difference_in_changes_between_members_as_percent_of_their_mean_size": null}, "LAK against r²SCAN": {"on_each_member's_sign": {"agree": 0, "disagree": 0, "too_close_to_tell": 3}, "on_each_pair's_order": {"agree": 0, "disagree": 0, "too_close_to_tell": 3}, "mean_difference": 0.0, "mean_absolute_difference_as_percent_of_the_mean_size": null, "mean_absolute_difference_in_changes_between_members_as_percent_of_their_mean_size": null}, "HSE06 against r²SCAN": {"on_each_member's_sign": {"agree": 0, "disagree": 0, "too_close_to_tell": 2}, "on_each_pair's_order": {"agree": 0, "disagree": 0, "too_close_to_tell": 1}, "mean_difference": -2.5, "mean_absolute_difference_as_percent_of_the_mean_size": null, "mean_absolute_difference_in_changes_between_members_as_percent_of_their_mean_size": null}}}, {"quantity": "the rise of the vertical absorption edge with electrons, at the undoped lattice, in eV", "methods_and_checks": ["Plane-wave PAW calculations in VASP 6.6.1 (our patched build) of ordered supercells with the undoped lattice, on r²SCAN's structures (with rVV10 in a layered host), with no spin–orbit coupling. Our own script unfolds their bands onto the host's. None of these functionals has the carriers' dynamical screening, which narrows a real doped crystal's gap, and only the hybrid has part of their exchange. The rise of the absorption edge, or of the Fermi level over the valence edge, missed our check: for 10 donors in oxides and GaN, HSE06's was always above the measured one, by a median of 0.24 eV, or 82%, and the meta-GGAs' by 0.23 to 0.29 eV. It had the right order in 39 of the 41 pairs of one lab's samples that differ by over 0.05 eV."], "members": [{"member": "1.39% of the Zn sites (5.9×10²⁰ cm⁻³)", "r²SCAN": 0.962, "TASK": 0.869, "LAK": 0.933}, {"member": "2.78% of the Zn sites (1.2×10²¹ cm⁻³)", "HSE06": 1.245, "r²SCAN": 1.355, "TASK": 1.251, "LAK": 1.329}, {"member": "6.25% of the Zn sites (2.6×10²¹ cm⁻³)", "HSE06": 1.814, "r²SCAN": 1.949, "TASK": 1.825, "LAK": 1.932}], "agreement": {"margin": 0.03, "all methods": {"on_each_member's_sign": {"agree": 3, "disagree": 0}, "on_each_pair's_order": {"agree": 3, "disagree": 0}}, "TASK against r²SCAN": {"on_each_member's_sign": {"agree": 3, "disagree": 0}, "on_each_pair's_order": {"agree": 3, "disagree": 0}, "mean_difference": -0.107, "mean_absolute_difference_as_percent_of_the_mean_size": 7.5, "mean_absolute_difference_in_changes_between_members_as_percent_of_their_mean_size": 3.1}, "LAK against r²SCAN": {"on_each_member's_sign": {"agree": 3, "disagree": 0}, "on_each_pair's_order": {"agree": 3, "disagree": 0}, "mean_difference": -0.024, "mean_absolute_difference_as_percent_of_the_mean_size": 1.7, "mean_absolute_difference_in_changes_between_members_as_percent_of_their_mean_size": 1.2}, "HSE06 against r²SCAN": {"on_each_member's_sign": {"agree": 2, "disagree": 0}, "on_each_pair's_order": {"agree": 1, "disagree": 0}, "mean_difference": -0.122, "mean_absolute_difference_as_percent_of_the_mean_size": 7.4, "mean_absolute_difference_in_changes_between_members_as_percent_of_their_mean_size": 4.2}}}, {"quantity": "the lattice's mean linear strain over the dopants' density, in Å³", "methods_and_checks": ["r²SCAN in VASP 6.6.1 (our patched build): the stress of an ordered supercell, relaxed at the undoped lattice, over the host's stiffness. Against measured lattices, for 17 dopants in Si, Ge, diamond, GaAs, GaSb and two oxides, the median error in the strain over the dopants' density was 0.25 Å³, or 9%, with every sign right, which passed our check. In those oxides, Nb's in SrTiO₃ was 1% too large, and Sn's in In₂O₃ 37% too small. It has no layered host."], "members": [{"member": "1.39% of the Zn sites (5.9×10²⁰ cm⁻³)", "r²SCAN": 3.47}, {"member": "2.78% of the Zn sites (1.2×10²¹ cm⁻³)", "r²SCAN": 3.54}, {"member": "6.25% of the Zn sites (2.6×10²¹ cm⁻³)", "r²SCAN": 3.68}]}]}